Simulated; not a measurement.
{"formula": "DyAlGe", "space_group": "Cmcm", "property": "Seebeck coefficient against doping and temperature", "of": {"carriers": "electrons"}, "method": {"name": "Boltzmann equation at a constant relaxation time, on HSE06's bands without spin–orbit coupling, as our own script fitted them to its levels and r²SCAN's", "program": "Our DFT code and BoltzTraP2 26.3.1", "known_error": "In our tests on five undoped semimetals at 300 K, it had the wrong sign in two, and missed the measured coefficients by 8 to 79 μV/K, while it gave another, Fe₂VAl, a false gap of about 1 eV. In later tests with our DFT code on ScAs and WSi₂, whose bands overlap by over 1 eV, it had the right signs, and missed their small coefficients by up to 7 μV/K. Our only test on a doped crystal whose bands overlap by over 0.1 eV in r²SCAN was Cu₃SbSe₄, which is really a semiconductor, and there it missed measured coefficients by up to 370 μV/K. Those tests were with spin–orbit coupling."}, "notes": ["Each mass is that of one parabolic band with as many electrons and the same conductivity or Seebeck coefficient. Those are of the electrons alone, and count the undoped crystal's own among them.", "The values without an axis are for grains of all orientations side by side.", "While one sign of carrier conducts, the coefficient depends on how the relaxation time changes with energy, and not on its length. The second set of values has scattering in proportion to the density of states, which in doped crystals missed measurements by more, nearly always falling short, and sometimes had the wrong sign. Among undoped semimetals it had the measured sign in CoSi, NbP, NbAs, TaAs and ScAs, but on r²SCAN's bands not in Fe₂VAl.", "Doping only moves the Fermi level in the static crystal's bands, which is crude at 10²¹ per cm³. Phonon drag and polarons are left out, and whether the crystal can be so doped or so heated isn't calculated.", "The remaining notes are on the crystal's structure and ground state.", "Dy is calculated as trivalent, with its 4f electrons held in the core, so their moment and levels are left out. Its PAW file is pslibrary's, regenerated with an added f projector that was set by agreement with VASP."], "caution": "Some of these results are doubtful; see the notes after them.", "structure": {"cell": {"a": 4.031, "b": 10.427, "c": 5.734}, "sites": [["Dy", "4c", 0, 0.3106, 0.25], ["Al", "4a", 0, 0, 0], ["Ge", "4c", 0, 0.6061, 0.25]], "relaxed_in": "r²SCAN", "starting_structure": "a calculated one from the Materials Project"}, "values": {"seebeck_coefficient_microvolt_per_K": null}, "ground_state": {"method": "r²SCAN", "program": "our DFT code", "energy_above_hull_meV_per_atom": 0, "magnetic_order_without_4f_moments": "none"}, "notes_on_the_results": {"notes": ["The interpolation misses further points by about 17 meV, which is more than our check allows. So the figures are only a guide, and aren't counted as this crystal's values.", "The bands are r²SCAN's, corrected by a fit to HSE06's own levels at 66 k-points. Near the edges the fit misses a point that is left out of it by about 7 meV, on average.", "The bands have an overlap of 2.11 eV, against an overlap of 1.83 eV in r²SCAN. A narrow gap or an overlap can change much with the method, and these results with it. The 4f electrons of Dy are held in the core. That leaves out their moments, which would scatter the carriers, and their levels, which may lie in the gap and trap them.", "Within 0.3 eV of their bottom, the conduction bands have minima at a point near k = (0.41, 0.01, 0.12) (4 valleys). Here k is in the reciprocal axes of the conventional cell. Valleys with a barrier of under 15 meV between them count as one.", "These bands leave out spin–orbit coupling, which our DFT code can't give with the PAW files that we made to hold 4f in the core. It would change the coefficient wherever it splits or moves a band's edge. In VASP's r²SCAN, the bands have an overlap of 1.81 eV with it, and an overlap of 1.74 eV without.", "BoltzTraP2 interpolated the bands from 851 k-points that symmetry leaves distinct, and misses further points in and around the overlap by about 17 meV.", "If the real crystal has a gap, even HSE06 may leave it too narrow or closed, since the structure was relaxed without one, which can move the bonds that set it.", "The undoped crystal's own electrons and holes change the coefficient by 10 μV/K or more up to 10²¹ per cm³ at 300 K, up to 10²¹ at 600 K and up to 10²¹ at 900 K, and the second set's often at heavier doping and lower temperature too. Those values, of which some even have their sign reversed, hang on the overlap, and on giving electrons and holes the same relaxation time.", "The undoped values hang on the overlap, and the coefficient above all on the assumption that electrons and holes have the same relaxation time. At 300, 600 and 900 K the two sets disagree even in its sign, so the bands alone don't settle it.", "No doping that was calculated gives the coefficient the carriers' own sign, so they have no power factor.", "The remaining notes are on the crystal's structure and ground state.", "Learned potentials relaxed some other structures of this formula and put them higher, and DFT didn't calculate them, so one may still be lower."]}, "run_times": {"this_property": ["Our DFT code, r²SCAN single point with band energies, 5 runs (6 atoms, 400 k-points): from 13 s (bands at 18 k-points) to 16 s (bands at 70 k-points) on 4 vCPUs (Intel Xeon), summing to 72 s.", "Our DFT code, r²SCAN single point with band energies, 3 runs (6 atoms, 400 k-points): from 6 s (bands at 261 k-points) to 8 s (bands at 284 k-points) on 16 vCPUs, summing to 21 s.", "Gaussian-process model of a hybrid's correction to the bands, 3 runs: 2 s each on 4 vCPUs (AMD EPYC), summing to 6 s.", "Our DFT code, HSE06 single point with band energies, 2 runs (6 atoms, 60 k-points, light settings): 2.0 min (bands at 20 k-points) and 2.1 min (bands at 28 k-points) on 16 vCPUs (AMD EPYC).", "BoltzTraP2, band interpolation and Boltzmann transport (6 atoms, 11 bands, 851 irreducible k-points): 50 s on 4 vCPUs (AMD EPYC).", "BoltzTraP2, band interpolation and search for valleys (6 atoms, 11 bands, 851 irreducible k-points): 39 s on 4 vCPUs (AMD EPYC).", "Together these used 82 vCPU-minutes."]}}